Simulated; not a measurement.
{"step": "Co(acac)* + O* → Co(CH3C(O)CHC(CH2)O)* + OH*", "abbreviations": {"acac": "acetylacetonate, C5H7O2"}, "face": "Co(0001)", "about": "Part of a network of reactions for the thermal atomic layer deposition of Co on itself. The slab was cut from the crystal at rev-vdW-DF2's lattice (a = 2.478, c = 4.003 Å), and is 6.0 Å thick, with its lowest 50% of atoms held. It's a magnet in rev-vdW-DF2, with up to 1.7 μB on an atom, and the learned potentials that proposed its structures take no spin. In rev-vdW-DF2's tests of this slab with Cl, CO and an adatom, a finer k-mesh than the energies' moved an energy of adsorption by up to 0.02 eV (1.2%), a wider cell (where the site was the same) by 0.01 eV (0.7%), and more held layers by 0.02 eV (0.9%), where the percentages are of those energies' mean size. r²SCAN+rVV10 makes the clean slab a stronger magnet than rev-vdW-DF2 does (1.80 μB an atom against 1.67), and can stand apart on it: counted from CH₄ and H₂, it puts a C atom 0.67 eV higher, against at most 0.13 on the pure metals without spin.", "method": "Plane-wave PAW DFT in our DFT code. rev-vdW-DF2 made the structures and vibrations, from starts that learned potentials proposed, and r²SCAN+rVV10, optB88-vdW and RPBE are single points on those structures. optB88-vdW is close kin to rev-vdW-DF2, so their agreement shows little, and RPBE has no dispersion, so it binds large fragments too weakly. A star marks what is adsorbed. Each fragment is alone in its cell on a clean face, where a film that grows is crowded and rough. Energies are electronic, with no zero-point energy unless they say so. The slab is Co64, with its lowest 32 atoms held, in a cell of 0.85 nm² by 22.5 Å, with a dipole correction. Its k-mesh is 2×2 shifted for structures and 3×3 shifted for energies, which are extrapolated from a Gaussian smearing of 0.2 eV. Each energy had a search for lower electronic states. rev-vdW-DF2's also tested for a magnet, and the other methods have spin only where it found one. Wavenumbers are with the slab held still, so by the reduced mass the stretch of a bond to one of its atoms is too low, by up to about half where that atom is much the lighter. Reactants and products are each at their lowest found, and apart, from runs that aren't among those timed here. Atoms count as bonded within 1.22 times the sum of their covalent radii plus 0.1 Å, and hollows of different stacking aren't told apart.", "search": "The learned potential PET-MAD began 18 scans and 40 guesses with the bonds half made, and refined the lowest, which it also tried at 24 other places. Another learned potential climbed from 32 copies of the lowest tops. DFT tried 3 of the lowest paths, and a lower one may exist. Moves between sites and conformers are taken to be faster than the step. One calculator jumped between all these structures, which is the likely cause of any warning on its trajectory's energy.", "known_errors": ["Against 15 barriers of small molecules on Ru, Rh, Ir and NiAl, derived from measurements (three are those of functionals that match molecular beams, one of them RPBE), the mean absolute error was 0.41 eV (46% of the mean size) in rev-vdW-DF2, 0.50 (55%) in r²SCAN+rVV10, 0.35 (39%) in optB88-vdW and 0.16 (18%) in RPBE. On average rev-vdW-DF2 put the 7 from the gas 0.56 eV (77%) too low, the 5 splittings on the surface 0.29 eV (31%) too low and the 3 recombinations 0.28 eV (22%) too high. In rev-vdW-DF2, 29 differences between them of over 0.2 eV (0.87 on average) were 58% off, and 86% had the right sign. So rev-vdW-DF2 missed our pass mark (0.2 eV and 25%, with differences under 50% off and 85% right in sign). RPBE met it. Trends between faces are barely tested. No measured case had a halogen, a precursor or a large ligand, or was on Mo or a silicide.", "In all 26 whole reactions that were checked against tabulated enthalpies (of metal halides, carbonyls and RuO₄), all four methods put the way from the gaseous precursor to the film too far uphill, by a mean 1.6 to 1.9 eV a molecule (47% to 57% of the mean size). Their spread doesn't show this error, and how it's shared among the steps is unknown.", "A random 162 steps were searched again on PET-MAD alone, about three times as hard and from another seed. In rev-vdW-DF2 its top was over 0.1 eV lower (about 14% of a typical barrier) in 24, and that much higher in 11. Only 10 of the lower ones were converged saddles that lead to the products, and those were at most 0.5 eV lower.", "As a test of the program alone, VASP made r²SCAN+rVV10 single points on the same structures for 1099 steps of smaller fragments without spin. Its barriers differed from our DFT code's by a mean 0.004 eV (0.6% of their mean size), and by at most 0.03."], "outcome": "The top is a saddle that was converged on DFT's forces, with a negative curvature along its mode. DFT relaxations from its two sides gave the structures before and after it. Those could stop at 0.05 eV/Å, so either may be a shelf and no true minimum.", "top_above_the_reactants_eV": {"rev-vdW-DF2": 1.04, "r²SCAN+rVV10": 0.91, "optB88-vdW": 1.03, "RPBE": 0.95, "range": "0.13 eV, 13% of their mean size (0.13 eV without RPBE)"}, "reaction_energy_eV": {"rev-vdW-DF2": -0.09, "r²SCAN+rVV10": -0.35, "optB88-vdW": 0.03, "RPBE": 0.14, "range": "0.49 eV, 321% of their mean size (0.38 eV without RPBE)", "signs": "differ, but only by RPBE's"}, "rates": {"about": "By transition-state theory, at kT/h over the highest in free energy of the top and the two sides, with no tunnelling, diffusion or count of equivalent paths. Where two fragments meet, a constant is per site, and is to be multiplied by both coverages. The adsorbate's atoms vibrate harmonically on a rigid slab, with imaginary modes and those under 50 cm⁻¹ raised to that, which understates the entropy of what is loosely bound.", "°C": [200, 300, 400], "forward": {"rev-vdW-DF2_zero_point_change_to_the_top_eV": -0.11, "rev-vdW-DF2_prefactor_over_the_top_at_300_°C_per_s": "3.1e+12", "log10_rate_constant_per_s": {"rev-vdW-DF2": [2.5, 4.3, 5.5], "r²SCAN+rVV10": [4.0, 5.5, 6.6], "optB88-vdW": [2.7, 4.4, 5.6], "RPBE": [3.5, 5.1, 6.2], "range": [1.5, 1.2, 1.1], "range_without_RPBE": [1.5, 1.2, 1.1]}}, "backward": {"rev-vdW-DF2_zero_point_change_to_the_top_eV": -0.07, "rev-vdW-DF2_prefactor_over_the_top_at_300_°C_per_s": "7.6e+12", "log10_rate_constant_per_s": {"rev-vdW-DF2": [1.4, 3.5, 4.9], "r²SCAN+rVV10": [0.2, 2.4, 4.0], "optB88-vdW": [2.9, 4.7, 5.9], "RPBE": [4.9, 6.3, 7.3], "range": [4.7, 3.9, 3.3], "range_without_RPBE": [2.7, 2.3, 1.9]}}}, "in_rev-vdW-DF2": {"apart": {"Co(acac)*": "Co to 4 Co; C to 1 Co (×2); O to 2 Co; C to 3 Co", "O*": "O to 3 Co", "Co(CH3C(O)CHC(CH2)O)*": "Co to 3 Co; C to 2 Co (×2); C to 1 Co (×2); O to 2 Co", "OH*": "O to 3 Co"}, "along_the_path": {"before": {"eV_against_the_top_on_the_structures_mesh": -0.82, "parting_C11–H13_Å": 1.1, "forming_H13–O16_Å": 2.55, "bonded": "Co to 3 Co; C to 1 Co (×2); O to 2 Co; O to 3 Co"}, "top": {"eV_against_the_top_on_the_structures_mesh": 0.0, "parting_C11–H13_Å": 1.55, "forming_H13–O16_Å": 1.11, "bonded": "Co to 3 Co; C to 1 Co; O to 2 Co; C to 2 Co; O to 3 Co"}, "after": {"eV_against_the_top_on_the_structures_mesh": -0.02, "parting_C11–H13_Å": 1.82, "forming_H13–O16_Å": 1.02, "bonded": "Co to 3 Co; C to 1 Co; O to 2 Co; C to 2 Co; O to 3 Co"}}, "at_the_top": {"bonds_to_the_slab_Å": {"Co1–Co(s)": [2.17, 2.27, 2.45], "C6–Co(s)": [2.03], "O7–Co(s)": [2.02, 2.09], "C8–Co(s)": [2.22, 2.34], "O16–Co(s)": [1.93, 1.95, 2.01]}, "own_bonds_Å": {"C2–C6": 1.51, "C6–O7": 1.35, "C6–C8": 1.47, "C8–C10": 1.51, "C10–C11": 1.41, "Co1–O15": 1.85, "C10–O15": 1.3}, "bader_charge_e": -1.39, "bader_charges_e": {"Co1": 0.4, "C2": 0.02, "C6": 0.49, "O7": -1.05, "C8": -0.22, "C10": 0.69, "C11": -0.16, "O15": -1.13, "O16": -1.08}, "work_function_eV": {"clean": 5.21, "with_it": 4.54}, "d_band_centre_of_the_bonded_atoms_when_clean_eV": -1.39, "moment_of_the_cell_μB": {"clean": 106.89, "with_it": 108.26}, "largest_move_of_a_slab_atom_Å": 0.12, "wavenumbers_cm-1": "623i 70 91 107 121 150 160 204 210 219 223 231 300 307 345 389 410 438 480 535 546 606 630 667 786 856 918 946 982 985 1006 1092 1137 1167 1214 1274 1316 1344 1392 1403 1418 1525 2902 2957 2967 3017 3024 3116", "structure_Å": "Co1 0.00 0.00 1.72; C2 -0.38 4.99 2.91; H3 -0.14 4.63 3.93; H4 0.47 5.62 2.58; H5 -1.28 5.61 2.96; C6 -0.56 3.81 2.01; O7 0.56 3.11 1.71; C8 -1.85 3.10 1.99; H9 -2.66 3.76 2.30; C10 -2.00 1.79 2.73; C11 -3.25 1.51 3.32; H12 -3.25 0.73 4.08; H13 -4.10 0.82 2.23; H14 -3.95 2.33 3.46; O15 -0.99 1.00 2.93; O16 -4.68 0.47 1.34; Co(s) -1.15 -0.34 -0.08; Co(s) 1.46 -0.32 0.02; Co(s) 0.22 1.82 0.10; Co(s) -1.16 4.00 0.08; Co(s) 1.40 3.96 0.08; Co(s) -2.31 1.88 0.05; Co(s) -3.52 -0.33 0.02; Co(s) -4.81 1.90 0.02; Co(s) -6.05 -0.32 0.09"}}, "run_times": ["a search for a fragment's poses with the learned potential PET-MAD (79 atoms): 1,106 s on 16 vCPUs (Intel Xeon).", "a search for a step's saddles with the learned potential PET-MAD (80 atoms): 1,357 s on 16 vCPUs (Intel Xeon).", "rev-vdW-DF2 search for a saddle and its ends in our DFT code, with the learned potential PET-MAD choosing the steps, 2 runs (80 atoms): 210 to 1,372 s each on 16 vCPUs (AMD EPYC).", "rev-vdW-DF2 relaxation of a slab in our DFT code (64 atoms): 82 s on 16 vCPUs (Intel Xeon).", "rev-vdW-DF2 single point on a slab in our DFT code, with a search for lower electronic states, 3 runs (64 to 80 atoms): 138 to 294 s each on 16 vCPUs (AMD EPYC, Intel Xeon).", "r²SCAN+rVV10 single point on a slab in our DFT code, with a search for lower electronic states, 2 runs (64 to 80 atoms): 241 to 354 s each on 16 vCPUs (AMD EPYC).", "optB88-vdW single point on a slab in our DFT code, with a search for lower electronic states, 2 runs (64 to 80 atoms): 277 to 300 s each on 16 vCPUs (Intel Xeon).", "RPBE single point on a slab in our DFT code, with a search for lower electronic states, 2 runs (64 to 80 atoms): 124 to 276 s each on 16 vCPUs (AMD EPYC, Intel Xeon).", "searches for saddles and their ends with a learned potential, and not DFT (80 atoms): 33 s on one shared H100.", "rev-vdW-DF2 force constants of an adsorbate by finite differences in our DFT code, 3 runs (80 atoms): 1,025 to 2,842 s each on 16 vCPUs (Intel Xeon)."]}